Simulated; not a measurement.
{"formula": "FeIr5", "space_group": "P2/m", "property": "orbital make-up of the electronic states", "method": {"name": "r²SCAN, with Löwdin's projections of the states", "program": "our DFT code", "known_error": "In our tests on 61 crystals, our DFT code and VASP agreed within 0.05 eV on a centre and 1 point on a share nine times in ten, but another choice of orbitals often changes a share by 10 to 60% of itself, and typically moves a centre by 0.1 eV, or by 0.3 for an early metal's d and 0.7 for a metal's p."}, "notes": ["Our DFT code projects the states on free atoms' orbitals, made orthogonal by Löwdin's method, and our own script averages over energy, so counts and shares are approximate.", "A shell's centre is the mean energy of the middle 80% of its filled states, over all its element's atoms, and its marks are the means around their 10% and 90% points. Its count includes its share of the bonds, so a formally empty shell has one too.", "Energies are from the Fermi level, and states are counted down to −12 eV. A shell may have gaps between its marks, so its centre is a mean and needn't be a level. Weight in a distant band can pull a mark far out, and the centre too.", "Densities of states are of both spins, and are converged to about 5%, except beside narrow peaks and in dips. Those at the Fermi level are averaged over about 0.1 eV, so beside a steep edge they take in its tail.", "The rest of the states lies in shells that aren't named, such as most elements' outer s, or in no orbital, as between the atoms. Most metals' empty p shells aren't projected on, so their neighbours' counts and shares take in part of that weight.", "These states are calculated without spin–orbit coupling, which would split Ir 5d.", "The remaining notes are on the crystal's structure and ground state.", "r²SCAN puts the magnetic metals Cr, Fe and Co too low in energy beside many of their compounds, so one that has been made can seem unstable, most of all where that element is among its competing phases.", "r²SCAN can give a metal moments that are too large, or that the real one lacks, and can choose the wrong order."], "structure": {"cell": {"a": 4.665, "b": 2.71, "c": 6.617, "beta": 90.54}, "sites": [["Fe", "1a", 0, 0, 0], ["Ir", "1e", 0.5, 0.5, 0], ["Ir", "2m", 0.3353, 0, 0.6701], ["Ir", "2n", 0.1638, 0.5, 0.3287]], "relaxed_in": "r²SCAN", "starting_structure": "a calculated one from the Alexandria database"}, "values": {"filled_shells": {"Fe 3d": {"electrons_per_atom": 6.5, "centre_eV": -3.56, "lower_mark_eV": -5.8, "upper_mark_eV": -1.0}, "Ir 5d": {"electrons_per_atom": 7.9, "centre_eV": -3.78, "lower_mark_eV": -6.8, "upper_mark_eV": -0.9}}, "states_at_the_fermi_level_per_eV_per_atom": 0.77, "mean_states_per_eV_per_atom_in_ranges_from_the_fermi_level": {"−1.5 to 0 eV": 0.98, "−0.3 to 0 eV": 0.8, "0 to 0.3 eV": 0.8, "0 to 1.5 eV": 1.0}, "shares_at_the_fermi_level_percent": {"Ir 5d": 81, "Fe 3d": 12, "the rest": 7}, "states_at_the_fermi_level_per_eV_per_atom_of_its_element": {"Fe 3d": 0.54, "Ir 5d": 0.75}}, "ground_state": {"method": "r²SCAN", "program": "our DFT code", "energy_above_hull_meV_per_atom": 17, "magnetic_order": "antiferromagnetic"}, "notes_on_the_results": {"notes": ["Within 1.5 eV of the Fermi level the density of states, per eV and atom and averaged over about 0.1 eV, is highest (1.37) at +1.45 eV. Within 1.5 eV of the Fermi level it is lowest (0.77) at −0.05 eV."]}, "run_times": {"this_property": ["Our DFT code, r²SCAN single point with density of states (12 atoms, 312 k-points, 1,680-point k-mesh for the density of states, spin-polarised): 72 s on 16 vCPUs (AMD EPYC)."]}}